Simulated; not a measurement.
{"formula": "CdCl2", "space_group": "R-3m", "property": "a first look at the phonon spectrum and its stability", "method": {"name": "harmonic phonons in a learned potential, starting from the crystal as relaxed in r²SCAN+rVV10", "program": "the learned potential PET-OMat", "settings": {"potential": "PET-OMat"}, "run_in": "PET-OMat", "by_quantity": ["standard entropy: PET-OMat, harmonic, on a structure that the potential relaxed and DFT didn't, at 298 K", "heat capacity: PET-OMat, harmonic, at constant volume, on a structure that the potential relaxed and DFT didn't, at 298 K", "highest phonon at Γ without LO–TO splitting: PET-OMat, harmonic, on a structure that the potential relaxed and DFT didn't"], "in_general": "The potential, and not DFT, relaxes the crystal. Force constants come from moving each atom in a supercell. A potential has no electric fields or spins, so the LO–TO splitting is missing. In PET-MAD, 14 of 217 non-magnetic crystals known at room temperature have imaginary modes, and nine in ten of the stable ones' entropies lie within 8% of measured ones (CRC Handbook; Robie and Hemingway, 1995). The potential gives the forces, and no DFT is run. Our own scripts relax the crystal, and find the force constants and frequencies at the calculated wavevectors. phonopy interpolates, and the scripts sum over its modes.", "caveats": ["The potential has no electric fields, so a polar insulator's LO–TO splitting is missing, and the top of its spectrum may be too low. PET-OMat learned no dispersion forces, so the low modes that move whole layers, chains or molecules are unsure."]}, "notes": ["Dispersion: every mode's frequency in cm⁻¹ along three lines from Γ, in the reciprocal axes of the conventional cell, up to the wave that doubles the primitive cell. A point with * is interpolated."], "caution": "Some of these results are doubtful; see the notes after them.", "values": {"has_no_imaginary_phonon_by_a_learned_potential": true, "lowest_optical_phonon_at_Γ_(negative_if_imaginary)_by_a_learned_potential_in_cm⁻¹": 118, "highest_phonon_at_Γ_without_the_LO_shift_by_a_learned_potential_in_cm⁻¹": 206, "lowest_phonon_among_the_waves_that_double_the_cell_(negative_if_imaginary)_by_a_learned_potential_in_cm⁻¹": 11, "most_imaginary_phonon_(negative_or_0_if_there_is_none)_by_a_learned_potential_in_cm⁻¹": 0, "top_of_the_phonon_spectrum_by_a_learned_potential_in_cm⁻¹": 224, "mean_phonon_frequency_by_a_learned_potential_in_cm⁻¹": 134, "ratio_of_the_lowest_phonon_gap's_upper_edge_to_its_lower_(1_if_there_is_no_gap)_by_a_learned_potential": 1, "zero-point_energy_by_a_learned_potential_in_meV_per_atom": 24.9, "vibrational_entropy_at_298_K_by_a_learned_potential_in_J/(K·mol_of_atoms)": 40.6, "harmonic_heat_capacity_at_298_K_by_a_learned_potential_in_J/(K·mol_of_atoms)": 23.9}, "structure": {"cell": {"a": 3.833, "c": 17.451}, "sites": [["Cd", "3a", 0, 0, 0], ["Cl", "6c", 0, 0, 0.2511]], "relaxed_in": "r²SCAN+rVV10", "starting_structure": "a measured one from the Crystallography Open Database"}, "notes_on_the_results": {"notes": ["Harmonic phonons in the learned potential PET-OMat, which learned PBE, from moving each atom in a supercell at least 15 Å across. The potential itself relaxed the crystal, to 29.20 Å³ per atom (18% more than in r²SCAN+rVV10, with c 14% longer), and every value here is for that structure, which DFT didn't relax. The potential has no electric fields, so a polar insulator's LO–TO splitting is missing, and the top of its spectrum may be too low. PET-OMat learned no dispersion forces, so the low modes that move whole layers, chains or molecules are unsure.", "Structure as PET-OMat, and not DFT, relaxed it: {\"group\": \"R-3m\", \"cell\": {\"a\": 3.912, \"c\": 19.833}, \"sites\": [[\"Cd\", \"3a\", 0, 0, 0], [\"Cl\", \"6c\", 0, 0, 0.2608]]} Neighbours: Cd has 6 Cl at 2.68 Å [CdCl₆ octahedron, angles 86 to 94°]. Cl has 3 Cd at 2.68 Å. The shortest Cd–Cd distance is 3.91 Å.", "Stability: no mode is imaginary at the wavevectors that were calculated, and the interpolation finds none between them, though it can miss a weak instability to a uniform strain.", "At Γ the optical modes are at 118 (×2), 138 (×2), 200 and 206 cm⁻¹. The whole spectrum's top is 224 cm⁻¹.", "On the zone's boundary, where a wave doubles the cell, the lowest mode at each point is 11 cm⁻¹ at q = (0, 0, 3/2), 42 cm⁻¹ at q = (0, 1/2, 1) and 43 cm⁻¹ at q = (1/2, 0, 1/2). The softest has 62% of its kinetic energy on Cd and 38% on Cl, and moves the atoms mostly along c. Here q is in the reciprocal axes of the conventional cell.", "The spectrum has no gap wider than 6 cm⁻¹.", "The mean frequency is 134 cm⁻¹. By element it is 89 for Cd and 156 for Cl. At 298 K the root-mean-square displacement along one axis, averaged over all directions, is 0.210 Å for Cd and 0.204 Å for Cl. No displacement here counts as a value, and each may be far off, since they rest on a mode that is too near zero beside the calculation's noise.", "The zero-point energy is 24.9 meV per atom, and the vibrational free energy, with it, is −45 meV per atom at 298 K, −202 at 600 K and −470 at 1000 K. At 298 K the entropy is 40.6 and the heat capacity at constant volume 23.9 J/(K·mol of atoms), which is 96% of 3R. These leave out anharmonicity, thermal expansion and any part of the electrons or spins.", "Along (ζ, 0, 0), ζ = 0: 0 (×3), 118 (×2), 138 (×2), 200, 206; ζ = 3/8*: 38, 58, 97, 105, 160, 169, 176, 208, 220; ζ = 3/4: 26, 45, 76, 108, 156, 159, 186, 205, 206; ζ = 9/8*: 9, 23, 44, 111, 129, 146, 169, 204, 211; ζ = 3/2: 42, 62, 103, 105, 151, 173, 179, 212, 214.", "Along (ζ, ζ, 0), ζ = 0: as above; ζ = 1/6*: 31, 57, 82, 132, 134, 163, 189, 205, 211; ζ = 1/4: 40, 78, 92, 132, 145, 163, 199, 204, 207; ζ = 1/3*: 43, 86, 86, 140, 141, 163, 201, 204, 204; ζ = 1/2: 42, 62, 103, 105, 151, 173, 179, 212, 214.", "Along (0, 0, ζ), ζ = 0: as above; ζ = 3/8*: 4, 6 (×2), 117 (×2), 138 (×2), 201, 208; ζ = 3/4*: 8, 11 (×2), 117 (×2), 139 (×2), 203, 214; ζ = 9/8*: 10, 14 (×2), 116 (×2), 139 (×2), 205, 220; ζ = 3/2: 11, 15 (×2), 116 (×2), 139 (×2), 206, 222."]}, "run_times": {"this_calculation": ["The learned potential PET-OMat, relaxation, and finite-displacement phonons in a supercell (96 atoms, 18 displacements): 14 s on 4 vCPUs (Intel Xeon).", "phonopy, phonon spectrum and thermal properties from given force constants (3 atoms): 1 s on 4 vCPUs (Intel Xeon).", "phonopy, phonon dispersion from given force constants (3 atoms): 2 s on 4 vCPUs (Intel Xeon).", "Together these used 68 vCPU-seconds."]}}